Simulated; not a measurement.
{"formula": "Sr4CoO6", "space_group": "R-3c", "property": "a calculation that gave no result", "of": {"calculation": "magnetocrystalline anisotropy", "settings": {"functional": "r2SCAN", "self-consistent": false}}, "method": {"name": "magnetocrystalline anisotropy, for the crystal as relaxed in r²SCAN+U (U = 2.3 eV on Co)", "program": "dft"}, "notes": ["The remaining notes are on the crystal's structure and ground state.", "In our tests on oxides, the gap in r²SCAN with a U missed measured ones by 0.5 eV on average, and was about as often too wide as too narrow.", "r²SCAN+U can choose the wrong magnetic order, or give one to a crystal that really has none."], "caution": "The crystal's structure or ground state is in some doubt; see the notes after the results.", "structure": {"cell": {"a": 9.593, "c": 11.82}, "sites": [["Sr", "6a", 0, 0, 0.25], ["Sr", "18e", 0.3703, 0, 0.25], ["Co", "6b", 0, 0, 0], ["O", "36f", 0.0244, 0.1777, 0.4048]], "relaxed_in": "r²SCAN+U (U = 2.3 eV on Co)", "starting_structure": "a guess, made by putting other elements into another crystal's structure, and relaxing or resizing it with learned potentials"}, "ground_state": {"method": "r²SCAN+U", "program": "dft", "energy_above_hull_meV_per_atom": 20, "magnetic_order": "ferromagnetic", "kind_of_order_is_decided_in_this_method": false}, "notes_on_the_results": {"notes": ["The anisotropy is not settled, since second variation comes out unstable, and self-consistent runs alone aren't made for an order of so low a symmetry. The finest k-mesh has 54 points, with a smearing of 0.05 eV. An unstable response may be the method's fault, or the calculated collinear order may be no minimum.", "The remaining notes are on the crystal's structure and ground state.", "The magnetic order is undecided, since the lowest states are too close to rank with confidence.", "The gap depends on the order: in r²SCAN+U and on the same k-points, another state, with opposed spins and no net moment, has a gap that is 0.12 eV wider."]}, "run_times": {"this_calculation": ["r²SCAN single point with force-theorem magnetic anisotropy, stopped by an error, 3 runs (22 atoms, 32 k-points, spin-polarised): 50 to 96 s each on 16 vCPUs (AMD EPYC), summing to 3.5 min.", "r²SCAN single point, 2 runs (22 atoms, 32 k-points, spin-polarised): 74 to 93 s each on 4 vCPUs (AMD EPYC).", "r²SCAN single point, 2 runs (22 atoms, 54 k-points, spin-polarised): 35 to 39 s each on 16 vCPUs (AMD EPYC).", "pymatgen, Ewald sums of magnetic dipoles: 1 s on 4 vCPUs (AMD EPYC).", "Together these used 87 vCPU-minutes."]}}